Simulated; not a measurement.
{"formula": "ReBrCl6", "space_group": "C2/c", "property": "effective masses", "method": {"name": "r²SCAN+rVV10 without spin–orbit coupling or phonons, as the bare bands' conductivity masses, averaged over each edge's carriers at 300 K", "program": "The DFT code and BoltzTraP2 26.3.1"}, "notes": ["A carrier's mass is the harmonic mean over directions.", "The distance to the next band is the least at one k-point, among the states within 0.1 eV of the edge.", "The masses are averaged over magnetic domains.", "Spin–orbit coupling on its heavy atoms can change the masses markedly.", "The moments are held in their order, which a real crystal may have lost at 300 K. Another order, even of nearly the same energy, can halve or double a heavy mass.", "The remaining notes are on the crystal's structure and ground state.", "Without a U, the gap in r²SCAN+rVV10 of a compound with moments on an open d shell can be several times too narrow.", "The magnetic orders were compared without spin–orbit coupling, which is strong on Re, and can change which is lowest.", "r²SCAN+rVV10 can choose the wrong magnetic order, or give one to a crystal that really has none."], "caution": "Some of these results are doubtful; see the notes after them.", "values": {"electron_mass_mₑ": 8.1, "electron_masses_by_direction_mₑ": {"at 15° from c": 5.9, "at 15° from the normal to the bc plane": 9.0, "along b": 11}, "electron_density_of_states_mass_mₑ": 7.5, "effective_density_of_conduction_states_at_300_K_per_cm3": 5.2e+20, "distance_to_the_next_conduction_band_of_its_spin_eV": 0.01, "hole_mass_mₑ": 7.8, "hole_masses_by_direction_mₑ": {"at 18° from [10−1]": 3.5, "at 8° from [101]": 18, "along b": 25}, "hole_density_of_states_mass_mₑ": 6.5, "effective_density_of_valence_states_at_300_K_per_cm3": 4.1e+20, "distance_to_the_next_valence_band_of_its_spin_eV": 0.01}, "structure": {"cell": {"a": 12.561, "b": 6.776, "c": 10.534, "beta": 108.72}, "sites": [["Re", "4c", 0.25, 0.25, 0], ["Br", "4e", 0, 0.4627, 0.25], ["Cl", "8f", 0.0919, 0.063, 0.9155], ["Cl", "8f", 0.1386, 0.4575, 0.4698], ["Cl", "8f", 0.2382, 0.2163, 0.21]], "relaxed_in": "r²SCAN+rVV10", "starting_structure": "a calculated one from the Alexandria database"}, "ground_state": {"method": "r²SCAN+rVV10", "program": "dft", "energy_above_hull_meV_per_atom": 47, "magnetic_order": "antiferromagnetic"}, "notes_on_the_results": {"notes": ["The gap of these bands, 0.28 eV, is well under HSE06's, 1.21, so their edges may be other states than the real ones, or have other shapes.", "The magnetic cell is twice as large as the crystal's primitive cell. That folds the bands, so the next band can be the same one, brought from another wavevector.", "The remaining notes are on the crystal's structure and ground state.", "In its magnetic order, a distortion shifts atoms by up to 0.01 Å, which is averaged out in the structure that is given."], "on_the_method": {"known_error": "We have no test on magnets or on bands as narrow as its electrons' and holes', whose masses depend strongly on the functional, and whose real carriers often hop as small polarons."}}, "run_times": {"this_property": ["r²SCAN+rVV10 single point with band energies, 5 runs (32 atoms, 54 k-points, spin-polarised): from 1.8 min (bands at 27 k-points) to 5.0 min (bands at 320 k-points) on 16 vCPUs (Intel Xeon), summing to 18 min.", "BoltzTraP2, band interpolation and Boltzmann transport (32 atoms, 12 bands, 312 irreducible k-points): 6 s on 4 vCPUs (Intel Xeon).", "Together these used 4.9 vCPU-hours."]}}